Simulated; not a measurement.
{"property": "adsorption energy", "adsorbate": "Sb(OEt)3", "adsorbate_name": "triethoxoantimony", "adsorbate_formula": "C6H15O3Sb", "surface": "α-cristobalite SiO₂(101) with 4.9 single silanols per nm²", "series": ["Adsorption of compounds of Sb on α-cristobalite SiO₂(101) with 4.9 single silanols per nm², changing the ligands", "Adsorption of the compounds M(OEt)3 on α-cristobalite SiO₂(101) with 4.9 single silanols per nm², changing the central atom M", "Adsorption of Sb(OEt)3 on the metals, nitrides and oxides that meet in selective deposition, changing the surface"], "definition": "The energy of the slab with one adsorbate, less those of the relaxed clean slab and the free adsorbate, so that a negative one means binding. It has no zero-point, thermal or spin–orbit term.", "method": "Plane-wave PAW DFT, with a dipole correction and Gaussian smearing of 0.01 eV, extrapolated to none. r²SCAN+rVV10 relaxed the slabs at a cutoff of 570 eV with the Γ point. rev-vdW-DF2, RPBE-D3, HSE06-D3 and ωB97M-V are self-consistent single points on those structures, at 510 eV (570 for ωB97M-V). D3 is the dftd3 library's, with zero damping for RPBE and Becke–Johnson damping for HSE06. The free adsorbate is in a box, at Γ, relaxed from a conformer that the learned potential OrbMol chose. The DFT code's cutoffs are the middle of a smooth edge, and its single points have its search for lower electronic states. The slab's runs have no spin, and that with the adsorbate was tested for a magnetic state.", "slab": "The slab was cut from the bulk crystal, with two sheets of tetrahedra. Its lowest layers are held at the bulk's places, and their cut bonds are capped with H. Its top was annealed with the learned potential PET-MAD-S 1.6, and r²SCAN+rVV10 then chose among several forms. Its cell has 64 O, 32 Si and 16 H, and one adsorbate on one side, which is 0.61 per nm².", "search": "The learned potential PET-MAD with D3 and another learned potential proposed poses from 240 starts and 48 further moves. DFT took a few steps in 10 trials, and went on to relax 4. The search was for the whole molecule, and didn't look for its reactions, whose products may lie much lower. Starts were put in contact, so a barrier may lie between the gas and a structure here.", "known_errors": "Against 14 measured energies of small molecules on hydroxylated silica, r²SCAN+rVV10 failed our check. It missed them by 0.51 eV on average (95% of their mean), mostly binding too strongly, and changes between like cases by 0.30 eV (326%). The other methods' errors in the energies were 83% in rev-vdW-DF2, 78% in RPBE-D3, 101% in HSE06-D3 and 93% in ωB97M-V. All but one of those cases set a powder against the best site of a small patch of glass, which has deep hollows and strained Si. They leave out additions across a Si–O bond, by a rule made after the first results. On quartz, the one crystal, r²SCAN+rVV10's error was 5%. None of those adsorbates had Sb. In 76 adsorptions of molecules on silicon and, less often, its oxide and nitride, mostly weak ones, the mean differences from our values corrected to CCSD(T) were 8% (0.05 eV) for r²SCAN+rVV10, 10% for rev-vdW-DF2, 12% for ωB97M-V, 15% for RPBE-D3 and 17% for HSE06-D3. In 70 random cases, two searches that were at least as thorough as this one differed by over 0.05 eV in five (by up to 1.2 eV, or about 50%), and in a sixth only one of them found a minimum with the molecule whole. So a lower structure is missed in a few per cent or more. In 25 cases, 1.3 to 2 times the area moved the energy by 0.02 eV on average (1%), and 0.19 at most. In 27 cases on nine crystalline faces, a slab half as thick again moved it by 0.01 eV on average (1%) and 0.08 at most, but on rutile TiO₂(110) the thickness moved it by up to 0.3 eV (12%).", "adsorption_energy_eV": {"r²SCAN+rVV10": -1.3, "rev-vdW-DF2": -1.18, "RPBE-D3": -1.08, "HSE06-D3": -1.41, "ωB97M-V": -1.31}, "agreement": "The 5 functionals agree on the sign. They span 0.33 eV, or 25% of r²SCAN+rVV10's value.", "log10_of_the_desorption_rate_per_s": {"about": "Only an estimate, which takes the binding energy for the barrier. Its prefactor of 1e16 per second is assumed, and could be off by two or three powers of ten. Each 0.1 eV of error in the energy is about another, and r²SCAN+rVV10 mostly binds too strongly, so the true rate is probably higher, and may lie outside the range. A reaction may come first.", "150 °C": {"r²SCAN+rVV10": 1, "range_over_the_functionals": [-1, 3]}, "300 °C": {"r²SCAN+rVV10": 5, "range_over_the_functionals": [4, 7]}}, "in_r²SCAN+rVV10": {"geometry": {"about": "A bond here is a distance within 0.4 Å of the sum of two covalent radii, or 0.3 Å with H.", "binding": "No atom of it is within bonding distance of the surface. It accepts 2 hydrogen bonds.", "hydrogen_bonds_ang": [{"surface O–H···O": 1.67}, {"surface O–H···O": 1.76}], "height_of_its_lowest_Sb_over_the_outermost_O_ang": 1.0, "its_most_changed_bonds_free_and_adsorbed_ang": {"Sb–O": [[1.944, 1.987], [1.959, 1.978], [1.968, 1.952]], "C–O": [[1.426, 1.443], [1.43, 1.443], [1.426, 1.432]]}, "largest_move_in_the_slab_but_for_H_ang": {"O": 0.3}, "shortest_distance_to_its_periodic_images_ang": 5.26}, "parts_of_the_energy_eV": {"straining_the_slab": 0.27, "straining_the_adsorbate": 0.18, "between_its_periodic_images_without_the_slab": -0.01, "joining_the_two_in_those_shapes": -1.74}, "rVV10's_term_within_the_whole_eV": -0.5, "bader_charges_e": {"net_on_the_adsorbate's_atoms": 0.1, "at_its_closest_bonds_before_and_after": {"surface H (which had bonds to 1 O)": [0.62, 0.66], "adsorbate O (which had bonds to 1 C and 1 Sb)": [-1.19, -1.2]}}, "dipole_of_the_free_adsorbate_debye": 1.34, "shift_of_the_vacuum_level_on_adsorption_eV": -0.35, "other_relaxed_structures": [{"binding": "No atom of it is within bonding distance of the surface. It accepts 3 hydrogen bonds.", "energy_from_the_same_zero_eV": -1.24}, {"binding": "No atom of it is within bonding distance of the surface, and it has no ordinary hydrogen bond.", "energy_from_the_same_zero_eV": -0.6}], "structure": {"about": "In Å, from the slab's nearest atom, with z along the outward normal.", "cell_ang": [[12.857, 0.0, 0.0], [-2.052, 12.692, 0.0], [0.0, 0.0, 32.0]], "adsorbate": ["Sb 3.06 0.51 0.40", "C 0.62 -2.27 2.20", "C 1.13 -0.84 2.24", "O 1.36 -0.38 0.89", "H 0.41 -2.62 3.21", "H -0.29 -2.34 1.61", "H 1.38 -2.93 1.76", "H 0.39 -0.18 2.69", "H 2.05 -0.77 2.82", "C 6.17 -2.27 0.92", "C 5.49 -0.93 1.12", "O 4.06 -1.09 1.04", "H 7.25 -2.15 1.03", "H 5.97 -2.66 -0.08", "H 5.82 -2.99 1.66", "H 5.73 -0.51 2.10", "H 5.84 -0.22 0.36", "C 2.32 3.56 1.40", "C 3.41 2.85 2.19", "O 3.34 1.42 2.10", "H 1.33 3.18 1.69", "H 2.45 3.43 0.33", "H 2.34 4.63 1.60", "H 4.39 3.19 1.85", "H 3.32 3.09 3.25"], "nearest_atoms_of_the_slab": ["H 0.00 0.00 0.00", "H 3.50 -2.48 0.12", "H 0.47 -3.04 -0.58", "O -0.74 0.33 -0.57", "O 3.18 -3.03 -0.64", "O -0.39 -3.30 -0.93", "O 4.63 -1.26 -2.01", "O 5.02 3.01 -0.91", "H 5.89 3.30 -0.60", "O 2.04 4.26 -2.50", "O 5.74 -4.55 -2.42", "H 3.98 6.29 -0.36", "O 0.90 1.92 -1.96", "O 1.43 6.25 -0.95", "O 5.77 1.09 -2.58", "O 7.15 -1.08 -2.69", "Si 3.36 -2.28 -2.07", "Si 5.68 -0.48 -2.96", "O 8.92 -0.06 -0.97", "Si 1.92 2.71 -2.94", "O 8.35 -4.38 -1.97", "O 3.39 2.08 -2.76", "O 6.90 -6.01 -0.54", "Si 7.08 -5.37 -2.02", "O 2.04 -1.41 -2.41", "Si -0.40 0.94 -2.02", "H 1.19 7.17 -0.78", "H 9.82 -0.11 -0.62"]}}, "orbital_levels_from_the_vacuum_eV": {"about": "A thin slab's edges differ from a thick crystal's, and may be those of either face. An empty level within 1.2 eV of the vacuum is left out.", "r²SCAN+rVV10": {"clean_slab_over_the_whole_zone": {"highest_filled": -8.31, "lowest_empty": -1.59}, "free_adsorbate": {"highest_filled": -6.33}, "with_the_adsorbate_on_the_mesh": {"highest_filled": -6.54, "lowest_empty": -1.58, "shares_of_those_on_the_adsorbate": [0.94, 0.82]}}, "HSE06": {"clean_slab_over_the_whole_zone": {"highest_filled": -9.17, "lowest_empty": -1.4}, "free_adsorbate": {"highest_filled": -7.05}, "with_the_adsorbate_on_the_mesh": {"highest_filled": -7.19, "lowest_empty": -1.26, "shares_of_those_on_the_adsorbate": [0.94, 0.81]}}}, "runs_below": "They are those on the slab with its adsorbate, and any that ran out of memory. The references' had like inputs, and are left out with their warnings. The first steps were stopped after six on purpose, which the DFT code can call a failure.", "run_times": ["run in the DFT code that needed more memory, 4 runs: 49 to 158 s each on 8 vCPUs (AMD EPYC).", "relaxations with a learned potential, and not DFT (137 atoms): 34 s on one shared H100.", "search for poses with the learned potential PET-MAD-S 1.6.0 and D3 (137 atoms): 1,546 s on 16 vCPUs (Intel Xeon).", "r²SCAN+rVV10 first steps from several poses in the DFT code, 3 runs (137 atoms): 302 to 683 s each on 8 vCPUs (AMD EPYC, Intel Xeon).", "r²SCAN+rVV10 relaxation, 4 runs (137 atoms): 374 to 597 s each on 8 vCPUs (AMD EPYC, Intel Xeon).", "r²SCAN+rVV10 single point, 3 runs (137 atoms): 105 to 160 s each on 16 vCPUs (AMD EPYC).", "rev-vdW-DF2 and RPBE single points (137 atoms): 78 s on 8 vCPUs (AMD EPYC).", "HSE06 single point (137 atoms): 17 s on one H200.", "ωB97M-V single point (137 atoms): 37 s on one H200."]}